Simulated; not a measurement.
{"formula": "YbMgGa4", "space_group": "P-6m2", "property": "phonon-limited electrical resistivity", "method": {"name": "Harmonic phonons and their coupling to the electrons by linear response in r²SCAN, without spin–orbit coupling, and then the Boltzmann equation, whose result our own script scales to the converged plasma energy", "program": "dft", "known_error": "In our tests it gave 0.35 to 1.6 times the measured resistivities of 37 compounds, and typically 0.85 times, but no crystal in those tests has f electrons among its bands."}, "notes": ["The mesh of phonons stands for a supercell 17 Å wide. The electrons' smearing of 0.4 eV, with which the phonons were calculated, can hide a weak charge-density wave. For the sums over the Fermi surface, the phonons and their coupling were interpolated onto a much denser mesh.", "The resistivity that is given without an axis is the inverse of the conductivity's mean over directions, the mean free path is a mean too, and the plasma energy a root mean square.", "r²SCAN treats the f electrons of Yb as ordinary band electrons, which is wrong where they are nearly localised. Their repulsion, which is left out, makes them heavier and scatters the carriers, so the real resistivity may be several times higher. Spin–orbit coupling is left out, which may matter with Yb.", "In our tests on 20 superconductors, λ in r²SCAN was typically 1.5 times the value inferred from experiment.", "The remaining notes are on the crystal's structure and ground state.", "r²SCAN binds trivalent Yb too weakly, by about 0.6 eV for each Yb atom beyond its usual error, and divalent YbCl₂ by 0.4, in our tests against measurement. It also puts Yb's filled 4f levels too high, which narrows the gap of a compound of divalent Yb or closes it."], "values": {"resistivity_300K_microohm_cm": 23, "resistivity_by_axis_300K_microohm_cm": {"a": 19, "c": 42}, "resistivity_rise_300K_percent_per_K": 0.36, "resistivity_77K_microohm_cm": 4.1, "resistivity_of_8nm_wire_along_best_of_three_axes_300K_microohm_cm": 44, "current_weighted_mean_free_path_300K_nm": 16, "drude_lifetime_300K_fs": 23, "electronic_thermal_conductivity_by_wiedemann_franz_300K_W_per_m_K": 32, "plasma_energy_eV": 3.0, "plasma_energy_by_axis_eV": {"a": 3.4, "c": 2.1}, "root_mean_square_fermi_speed_1e6_m_per_s": 0.52, "states_of_both_spins_at_fermi_level_per_eV_per_atom": 0.24, "electron_phonon_coupling_lambda": 0.17, "transport_electron_phonon_coupling": 0.19, "phonon_energy_below_which_half_of_the_transport_coupling_lies_meV": 14, "phonon_energy_below_which_half_of_the_resistivity_at_77K_lies_meV": 12}, "structure": {"cell": {"a": 4.352, "c": 6.931}, "sites": [["Yb", "1a", 0, 0, 0], ["Mg", "1b", 0, 0, 0.5], ["Ga", "2h", "1/3", "2/3", 0.2118], ["Ga", "2i", "2/3", "1/3", 0.3027]], "relaxed_in": "r²SCAN", "starting_structure": "a calculated one from the Open Quantum Materials Database"}, "ground_state": {"method": "r²SCAN", "program": "dft", "energy_above_hull_meV_per_atom": 0, "magnetic_order": "none"}, "notes_on_the_results": {"notes": ["In μΩ cm, the resistivity is 1207 times the transport coupling, λ_tr, over the square of the plasma energy in eV, times 0.97 for how fully 300 K excites the phonons, and times 0.93 for the rest: the current favours the states that scatter least, and the bands change within kT of the Fermi level. The rise with temperature and the value at 77 K are by Ziman's formula, which at 77 K lay 10 to 80% above the full Boltzmann equation in our tests.", "The wire is a square one along a, the best of three directions at right angles, whose walls scatter every electron diffusely. Wires in other directions may differ: in our two tests on cubic metals, they gave up to 7% more in NiAl, and about twice as much in ReO₃.", "The mean free path isn't scaled to the converged plasma energy, and its convergence with the mesh for the Fermi surface wasn't checked. With an eighth of the points on the mesh for the Fermi surface, the resistivity comes out 2% higher, and changes by up to 3% along single directions, and the wire's differs by 3%. The density of states on the mesh for the Fermi surface is 3% below the converged one, so λ is probably about as much too low. The figure that is given for the states at the Fermi level is the converged one, and not the mesh's. There were 2 runs, in which the phonons' mesh, the k-points and the Fermi surface's mesh stood for supercells of the following widths. At 13, 39 and 104 Å, the interpolated phonons lacked their usual correction, and λ was 0.17. The run at 17, 35 and 104 Å gave this result. At q = (0.5, 0, 0.5) in the reciprocal axes of the cell that is given, where a distortion would double the primitive cell, the phonons are merely interpolated, so an instability there could be missed. The usual correction of the interpolated phonons, from a finer mesh of k-points, couldn't be had, so they are interpolated plainly, which can put λ a fifth or more off."]}, "run_times": {"this_property": ["r²SCAN single point, 2 runs (6 atoms): 8 s (108 k-points) and 21 s (1,008 k-points) on 4 vCPUs (Intel Xeon).", "r²SCAN relaxation (6 atoms, 486 k-points, 3 steps): 18 s on 4 vCPUs (Intel Xeon).", "r²SCAN DFPT electron–phonon coupling with its ground state, Boltzmann resistivity and Eliashberg equations, 2 runs (6 atoms): 53 min (486 k-points, 18-point q-mesh, 9,216-point fine k- and q-mesh) and 2.1 h (384 k-points, 48-point q-mesh, 10,368-point fine k- and q-mesh) on 60 vCPUs (Intel Xeon).", "Together these used 176 vCPU-hours."]}}